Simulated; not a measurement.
{"formula": "AlN", "crystal": "AlN", "space_group": "P6_3mc", "property": "how much a point defect lowers the lattice thermal conductivity", "of": {"defect": "Mn on Al's site", "site": "2b (0.3333, 0.6667, 0.0017)", "charge": 2, "unpaired_electrons": 2, "guest's_distance_from_that_site_in_r²SCAN_Å": 0.03, "masses_amu": {"Mn": 54.9, "Al": 27.0}, "1e20_per_cm3_as_percent_of_the_atoms": 0.1}, "series": ["Defects on Al's site in AlN, at a charge of +2, as scatterers of heat", "Mn on Al's site in AlN, at each charge, as a scatterer of heat", "Mn on Al's site in different crystals, at a charge of +2, as a scatterer of heat"], "method": {"programs": "VASP 6.6.1 for the forces, phono3py 4.13 for three-phonon scattering and the Boltzmann equation, FourPhonon 1.3 for four-phonon scattering, and our own scripts for the sum over the three lowest branches, isotope scattering (by Tamura's formula), relaxations, force constants and T-matrix", "steps": ["The defect's spin and starting structure were taken from a separate search of ours in VASP, among several structures. By that search's energies in r²SCAN, set against HSE06's band edges, this is its stable charge for Fermi levels from 0 to 1.19 eV above the valence-band top, in a gap of 5.6 eV.", "It was relaxed in r²SCAN in supercells of 72 and 192 sites, and from r²SCAN's structure in HSE06 and in PBEsol in 72, each at that method's own lattice constants, in a uniform background charge, with its spin held. Since one k-point can distort a defect in the small supercell, r²SCAN relaxed it there with 3 symmetric ones, and the force that one alone then leaves was taken out of the other two methods' relaxations. Its distances and stretching constants are given for the large supercell in r²SCAN, and for the small one in the other two. ", "In each of those, force constants were calculated for the guest and its first neighbours, and for any far-moved or spin-bearing atoms and their neighbours, by moves of ±0.02 Å, with symmetry used for equivalent atoms. In r²SCAN's small supercell that was done for the nearest 18 atoms, out to about the second neighbours, and every method takes the outer ones' part from there. HSE06 and PBEsol take the change from the small supercell to the large one from r²SCAN. Further out, to about 9 Å, the change in the force constants comes from the defect's strain and the pure crystal's third-order constants.", "Each phonon's rate of scattering is the T-matrix's, which holds to all orders for one defect in an endless crystal (after Mingo and others, 2010). It's averaged over the defect's orientations, multiplied by the concentration, and added to the phonon's other rates. A rate that is given for a frequency is a weighted mean over the phonons within about 12% of it, each scaled to it as the fourth power (or within about 20% and as the square, for the pure crystal's). So near a sharp resonance it can be far from the rate at that very frequency. Mass and bonds interfere, so their separate parts don't add up to the whole. A resonance here is a frequency at which one scattering channel's phase shift rises through an odd multiple of π/2, where that channel scatters as strongly as it can. It may be sharp or very broad, and is counted only if the shift goes on by at least 0.1π before it falls back. The shifts are found with the crystal's spectrum smoothed over about 0.2% of its highest frequency, so a resonance that needs a sharper feature of that spectrum, such as a flat band's edge, isn't counted. In 200 tests on coarser grids of frequencies and wavevectors, 96% gave the same result within 3%. In the others the lowest resonance moved by up to 60%, or was found on only one grid.", "The pure crystal was relaxed in each method, at 0 K and with no thermal expansion. HSE06's was relaxed in r²SCAN with the hybrid's change in the forces and stress added, as found in a supercell of 72 atoms.", "Its harmonic force constants come from moving each atom by ±0.02 Å, in r²SCAN in a supercell of 192 atoms. HSE06's and PBEsol's are those, plus the method's own difference from r²SCAN in 72 atoms. Each supercell has one k-point, away from Γ, and a cutoff of 420 eV. The dipoles' long-range part has VASP's Born charges in PBEsol, and the electronic permittivity in r²SCAN from our DFT code. It's multiplied by 1.01 in HSE06 and 0.92 in PBEsol, as fitted to their distant force constants.", "Its third- and fourth-order constants were fitted to the forces in small, randomly shaken supercells, in r²SCAN and in PBEsol. HSE06 has no fit of its own. It takes r²SCAN's, with the third order multiplied by 0.99, the ratio of the two methods' cubic forces in one shaken supercell.", "The conductivity is the lattice's alone, with three-phonon, four-phonon and natural isotope scattering, and is a mean over directions unless one is named. Relaxation times were summed over a mesh of 10,625 wavevectors, except in the three lowest branches, which our own script summed over 6,000 distinct ones that crowd towards Γ. There the three- and four-phonon rates are interpolated, with the three-phonon ones near Γ calculated on meshes two and four times as fine. For longer waves than were calculated, both are taken to fall as the square of the frequency. What the full solution of the Boltzmann equation adds to the relaxation times' result was taken from a mesh of 2,025 wavevectors, and the tunnelling between branches was added."], "known_error": "This method missed our pass mark against measurements at 300 K. For 11 impurities that give few free carriers, r²SCAN's added thermal resistivity is typically off by a factor of 1.6, either way, where the mark was 1.5. The worst three are off by 2.5 to 3, and the conductivity itself typically by 22%. Of 21 pairs of their samples that differ clearly, 15 are in the right order. A twelfth impurity gave no result. It's much worse for dopants that give free carriers. For five in Si, 3C-SiC and GaN, the measured added resistivity is typically four times r²SCAN's, and can be far more, probably because the carriers' own scattering is left out. So these values aren't those of a crystal with that many free carriers. The change in the force constants is cut off beyond the nearest atoms, in every method alike. Against r²SCAN's own forces for a frozen sound wave, on ten dopants, that put the bonds' part of the scattering off by about 10% in the middle of the acoustic band, and by a typical factor of 1.5 (2.7 at worst) at the lowest frequencies tested, either way. Against published calculations of 12 defects, r²SCAN's added resistivity is within 40% for nine. For three shallow dopants it's about two to four times smaller than theirs, which we haven't explained."}, "results": {"r²SCAN": {"mean_conductivity_at_300_K_without_free_carriers_W_per_m_K": {"pure": 339, "1e17 per cm³": 339, "1e18 per cm³": 335, "1e19 per cm³": 303, "1e20 per cm³": 187, "1e21 per cm³": 73.1}, "defects_per_cm3_that_lower_it_by": {"a tenth": 9.4e+18, "half": 1.3e+20}, "with_1e20_defects_per_cm3": {"fall_at_300_K_percent": 45, "added_thermal_resistivity_at_300_K_m_K_per_kW": 2.4, "conductivity_at_300_K_with_part_of_the_scattering_W_per_m_K": {"the change of mass alone": 226, "the change of the bonds alone": 248}, "other_conductivities_W_per_m_K": {"across c, at 300 K": {"pure": 347, "with_defects": 191}, "along c, at 300 K": {"pure": 324, "with_defects": 179}, "at 200 K": {"pure": 724, "with_defects": 298}, "at 400 K": {"pure": 219, "with_defects": 139}, "at 600 K": {"pure": 129, "with_defects": 94.5}, "with boundaries that limit free paths to 20 nm, at 300 K": {"pure": 36.8, "with_defects": 28.4}, "with boundaries that limit free paths to 100 nm, at 300 K": {"pure": 103, "with_defects": 60.7}, "with boundaries that limit free paths to 1000 nm, at 300 K": {"pure": 227, "with_defects": 114}}, "below_which_half_of_the_heat_is_carried_by_relaxation_times_at_300_K": {"frequency_THz": {"pure": 5.4}, "free_path_nm": {"pure": 280}}, "mean_scattering_rates_of_phonons_at_300_K_per_ns": {"2 THz": {"by_the_defects": 0.28, "by_their_mass_alone": 0.13, "by_their_bonds_alone": 0.13, "in_the_pure_crystal": 3.2}, "3 THz": {"by_the_defects": 1.6, "by_their_mass_alone": 0.81, "by_their_bonds_alone": 0.63, "in_the_pure_crystal": 7.0}, "4 THz": {"by_the_defects": 6.6, "by_their_mass_alone": 3.4, "by_their_bonds_alone": 2.0, "in_the_pure_crystal": 13}, "6 THz": {"by_the_defects": 84, "by_their_mass_alone": 49, "by_their_bonds_alone": 11, "in_the_pure_crystal": 32}, "8 THz": {"by_the_defects": 94, "by_their_mass_alone": 52, "by_their_bonds_alone": 57, "in_the_pure_crystal": 63}, "12 THz": {"by_the_defects": 130, "by_their_mass_alone": 40, "by_their_bonds_alone": 85, "in_the_pure_crystal": 150}}}, "lowest_resonance": {"frequency_THz": 6.6}, "the_guest's_neighbours": [{"to": "3 N", "distance_Å": 1.81, "stretching_constant_eV_per_Å2": 13.4}, {"to": "1 N", "distance_Å": 1.82, "stretching_constant_eV_per_Å2": 12.3}], "Al's_neighbours_in_the_pure_crystal": [{"to": "3 N", "distance_Å": 1.89, "stretching_constant_eV_per_Å2": 9.0}, {"to": "1 N", "distance_Å": 1.9, "stretching_constant_eV_per_Å2": 8.2}], "principal_stiffnesses_against_moving_that_atom_alone_eV_per_Å2": {"Mn": [26.6, 31.0, 31.0], "Al in the pure crystal": [20.8, 23.0, 23.0]}}, "HSE06": {"mean_conductivity_at_300_K_without_free_carriers_W_per_m_K": {"pure": 334, "1e17 per cm³": 334, "1e18 per cm³": 330, "1e19 per cm³": 300, "1e20 per cm³": 186, "1e21 per cm³": 73.1}, "defects_per_cm3_that_lower_it_by": {"a tenth": 9.7e+18, "half": 1.4e+20}, "with_1e20_defects_per_cm3": {"fall_at_300_K_percent": 44, "added_thermal_resistivity_at_300_K_m_K_per_kW": 2.4, "conductivity_at_300_K_with_part_of_the_scattering_W_per_m_K": {"the change of mass alone": 224, "the change of the bonds alone": 245}, "other_conductivities_W_per_m_K": {"across c, at 300 K": {"pure": 342, "with_defects": 190}, "along c, at 300 K": {"pure": 320, "with_defects": 179}, "at 200 K": {"pure": 712, "with_defects": 296}, "at 400 K": {"pure": 216, "with_defects": 139}, "at 600 K": {"pure": 127, "with_defects": 93.9}, "with boundaries that limit free paths to 20 nm, at 300 K": {"pure": 36.8, "with_defects": 28.3}, "with boundaries that limit free paths to 100 nm, at 300 K": {"pure": 102, "with_defects": 60.5}, "with boundaries that limit free paths to 1000 nm, at 300 K": {"pure": 224, "with_defects": 113}}, "below_which_half_of_the_heat_is_carried_by_relaxation_times_at_300_K": {"frequency_THz": {"pure": 5.3}, "free_path_nm": {"pure": 280}}, "mean_scattering_rates_of_phonons_at_300_K_per_ns": {"2 THz": {"by_the_defects": 0.28, "by_their_mass_alone": 0.14, "by_their_bonds_alone": 0.12, "in_the_pure_crystal": 3.3}, "3 THz": {"by_the_defects": 1.6, "by_their_mass_alone": 0.83, "by_their_bonds_alone": 0.62, "in_the_pure_crystal": 7.1}, "4 THz": {"by_the_defects": 6.5, "by_their_mass_alone": 3.5, "by_their_bonds_alone": 1.9, "in_the_pure_crystal": 14}, "6 THz": {"by_the_defects": 82, "by_their_mass_alone": 51, "by_their_bonds_alone": 11, "in_the_pure_crystal": 32}, "8 THz": {"by_the_defects": 93, "by_their_mass_alone": 51, "by_their_bonds_alone": 56, "in_the_pure_crystal": 65}, "12 THz": {"by_the_defects": 130, "by_their_mass_alone": 40, "by_their_bonds_alone": 88, "in_the_pure_crystal": 150}}}, "lowest_resonance": {"frequency_THz": 6.7}, "the_guest's_neighbours": [{"to": "3 N", "distance_Å": 1.8, "stretching_constant_eV_per_Å2": 12.5}, {"to": "1 N", "distance_Å": 1.81, "stretching_constant_eV_per_Å2": 11.4}], "Al's_neighbours_in_the_pure_crystal": [{"to": "3 N", "distance_Å": 1.89, "stretching_constant_eV_per_Å2": 8.8}, {"to": "1 N", "distance_Å": 1.9, "stretching_constant_eV_per_Å2": 7.9}], "principal_stiffnesses_against_moving_that_atom_alone_eV_per_Å2": {"Mn": [26.0, 30.2, 30.2], "Al in the pure crystal": [20.6, 22.8, 22.8]}}, "PBEsol": {"mean_conductivity_at_300_K_without_free_carriers_W_per_m_K": {"pure": 308, "1e17 per cm³": 308, "1e18 per cm³": 304, "1e19 per cm³": 275, "1e20 per cm³": 167, "1e21 per cm³": 63.4}, "defects_per_cm3_that_lower_it_by": {"a tenth": 9.2e+18, "half": 1.3e+20}, "with_1e20_defects_per_cm3": {"fall_at_300_K_percent": 46, "added_thermal_resistivity_at_300_K_m_K_per_kW": 2.7, "conductivity_at_300_K_with_part_of_the_scattering_W_per_m_K": {"the change of mass alone": 207, "the change of the bonds alone": 219}, "other_conductivities_W_per_m_K": {"across c, at 300 K": {"pure": 314, "with_defects": 170}, "along c, at 300 K": {"pure": 297, "with_defects": 162}, "at 200 K": {"pure": 644, "with_defects": 257}, "at 400 K": {"pure": 201, "with_defects": 126}, "at 600 K": {"pure": 118, "with_defects": 86.4}, "with boundaries that limit free paths to 20 nm, at 300 K": {"pure": 35.5, "with_defects": 27.3}, "with boundaries that limit free paths to 100 nm, at 300 K": {"pure": 97.6, "with_defects": 57.4}, "with boundaries that limit free paths to 1000 nm, at 300 K": {"pure": 211, "with_defects": 105}}, "below_which_half_of_the_heat_is_carried_by_relaxation_times_at_300_K": {"frequency_THz": {"pure": 5.2}, "free_path_nm": {"pure": 260}}, "mean_scattering_rates_of_phonons_at_300_K_per_ns": {"2 THz": {"by_the_defects": 0.37, "by_their_mass_alone": 0.16, "by_their_bonds_alone": 0.18, "in_the_pure_crystal": 3.7}, "3 THz": {"by_the_defects": 2.2, "by_their_mass_alone": 0.99, "by_their_bonds_alone": 0.91, "in_the_pure_crystal": 7.8}, "4 THz": {"by_the_defects": 9.2, "by_their_mass_alone": 4.3, "by_their_bonds_alone": 2.9, "in_the_pure_crystal": 15}, "6 THz": {"by_the_defects": 100, "by_their_mass_alone": 64, "by_their_bonds_alone": 19, "in_the_pure_crystal": 36}, "8 THz": {"by_the_defects": 95, "by_their_mass_alone": 46, "by_their_bonds_alone": 59, "in_the_pure_crystal": 70}, "12 THz": {"by_the_defects": 150, "by_their_mass_alone": 36, "by_their_bonds_alone": 100, "in_the_pure_crystal": 180}}}, "lowest_resonance": {"frequency_THz": 6.2}, "the_guest's_neighbours": [{"to": "3 N", "distance_Å": 1.8, "stretching_constant_eV_per_Å2": 13.0}, {"to": "1 N", "distance_Å": 1.81, "stretching_constant_eV_per_Å2": 11.9}], "Al's_neighbours_in_the_pure_crystal": [{"to": "3 N", "distance_Å": 1.89, "stretching_constant_eV_per_Å2": 8.8}, {"to": "1 N", "distance_Å": 1.9, "stretching_constant_eV_per_Å2": 7.9}], "principal_stiffnesses_against_moving_that_atom_alone_eV_per_Å2": {"Mn": [25.0, 29.6, 29.6], "Al in the pure crystal": [19.6, 21.8, 21.8]}}}, "agreement": "At 300 K, 1e20 of these defects per cm³ lower the mean conductivity by 45% in r²SCAN, 44% in HSE06 and 46% in PBEsol. So the methods agree closely on the added resistivity, whose largest value is 1.15 times the smallest. Beside that of the Al that it replaces, the guest's mean stiffness is 32% higher in r²SCAN, 31% higher in HSE06 and 33% higher in PBEsol. In every method the changes of mass and of the bonds scatter about equally. The lowest resonance is at 6.6 THz in r²SCAN, 6.7 THz in HSE06 and 6.2 THz in PBEsol.", "structure": {"host": {"cell_in_Å": {"r²SCAN": {"a": 3.105, "c": 4.976}, "HSE06": {"a": 3.104, "c": 4.975}, "PBEsol": {"a": 3.113, "c": 4.982}}, "sites_in_r²SCAN": [["Al", "2b", 0.3333, 0.6667, 0.0017], ["N", "2b", 0.3333, 0.6667, 0.3833]], "starting_structure": "a measured one from the Crystallography Open Database"}, "the_guest's_place_in_r²SCAN_as_fractions_of_the_cell": [0.333, 0.666, 0.996], "nearby_atoms_in_r²SCAN_in_Å_from_the_guest_with_x_along_a_and_y_in_the_plane_of_a_and_b": [["Mn", 0.0, 0.0, 0.0], ["N", 1.5, -0.86, -0.55], ["N", 0.0, 1.73, -0.55], ["N", -1.49, -0.86, -0.55], ["N", 0.0, 0.0, 1.82], ["N", 0.0, 0.0, -3.06], ["Al", 1.55, -0.89, -2.53], ["Al", 0.0, 1.79, -2.53], ["Al", -1.55, -0.89, -2.53], ["Al", 1.6, -0.92, 2.52], ["Al", 0.0, 1.85, 2.52], ["Al", -1.6, -0.92, 2.52], ["Al", -1.6, 2.71, 0.05], ["Al", 1.55, -2.74, 0.05], ["Al", 3.15, 0.04, 0.05], ["Al", 1.61, 2.71, 0.05], ["Al", -3.15, 0.04, 0.05], ["Al", -1.54, -2.74, 0.05]]}, "notes": {"on all the methods": ["These values are for this defect alone, spread at random, with no clusters or precipitates. The higher concentrations may be far more than the crystal can dissolve.", "A charged defect comes with free carriers or with other defects that balance its charge, and their own scattering is left out, as is any heat that carriers conduct. For a shallow dopant, the free carriers can scatter more than the dopant does.", "The charge's pull on the ions is included only within the supercell. In 16 tests in r²SCAN, carrying it on to 11 Å by Coulomb's law typically raised the added resistivity by about 10% (from −4 to +21%), so it's probably a little low here, unless other charges screen that pull. The rates at the lowest frequencies typically rose by half, and at most nearly threefold, while some others fell. In 56 more tests it moved the lowest resonance by over 10% in about a tenth, and at most by a factor of two.", "Scattering by the defect's spin, or by its hopping between equivalent distortions, is left out.", "Spin–orbit coupling is left out.", "In r²SCAN, the added resistivity at 1e20 per cm³ changes by 1.7% without the finest mesh of wavevectors, by relaxation times, and by 11% if the second neighbours' own force constants come from the strain alone.", "The pure crystal's own force constants and scattering rates were calculated once beforehand, in 203 core-hours, which the runs below leave out.", "VASP prints its BRMIX warning once in a charged cell's first, rough run, since that starts from neutral atoms' density. That one is harmless."]}, "run_times": ["r²SCAN relaxation in VASP, 2 runs (72 to 192 atoms): 1,572 to 3,341 s each on 32 vCPUs (AMD EPYC, Intel Xeon).", "r²SCAN relaxation in VASP (72 atoms): 578 s on 16 vCPUs (AMD EPYC).", "r²SCAN force constants in VASP, 2 runs (72 atoms): 980 to 2,125 s each on 16 vCPUs (AMD EPYC).", "the change in the force constants, and the supercell's stability, 4 runs: 1 to 2 s each on 4 vCPUs (AMD EPYC, Intel Xeon).", "r²SCAN force constants in VASP, 3 runs (192 atoms): 2,070 to 3,699 s each on 32 vCPUs (AMD EPYC, Intel Xeon).", "the T-matrix, and the Boltzmann equation in phono3py, 3 runs: 198 to 257 s each on 16 vCPUs (AMD EPYC, Intel Xeon).", "the scattering's phase shifts, for any resonances, 3 runs: 69 to 83 s each on 16 vCPUs (AMD EPYC).", "HSE06 relaxation in VASP (72 atoms): 1,032 s on 16 vCPUs (AMD EPYC).", "HSE06 single point, with the orbitals' phases, in VASP (72 atoms): 464 s on 16 vCPUs (AMD EPYC).", "HSE06 force constants in VASP, 2 runs (72 atoms): 1,753 to 1,956 s each on 16 vCPUs (AMD EPYC, Intel Xeon).", "PBEsol relaxation in VASP (72 atoms): 140 s on 16 vCPUs (Intel Xeon).", "PBEsol force constants in VASP (72 atoms): 521 s on 16 vCPUs (Intel Xeon)."]}